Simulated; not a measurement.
{"formula": "Ca2ScTaO6", "space_group": "P2_1/m", "property": "phonon spectrum", "method": {"name": "harmonic phonons by finite displacements in r²SCAN", "program": "The DFT code for the forces and phonopy 4.13 for the interpolation, with our own scripts for the force constants and sums", "known_error": "In our tests of r²SCAN on insulators without moments, the highest optical frequency at Γ, without any longitudinal shift, was typically 1.3% from the measured one (91 crystals) and the entropy at 298 K 1.2% (62), with nine in ten within about 6 and 4%, but one soft polar mode was 30% too low."}, "notes": ["The force constants are from frozen waves at 8 distinct wavevectors, on a superlattice that is at least 10 Å across.", "The LO–TO splitting is from Born charges and ε∞ found by perturbation theory with r²SCAN.", "The sums over the modes are given whether or not the crystal survives to each temperature, and leave out anharmonicity and thermal expansion.", "An instability between the calculated wavevectors could be missed, as could a weak one to a uniform strain.", "The Debye temperature is that of a Debye spectrum with the same mean frequency, and can lie far from the usual one, which rests on the sound waves.", "The dispersion's lines are in the reciprocal axes of the conventional cell, and run from Γ up to the wave that doubles the primitive cell. A point with * is interpolated, which is least sure for the lowest branches, and can make a real mode imaginary. At ζ = 0 the longitudinal modes have their shift for that direction.", "Wavevectors q are in the reciprocal axes of the conventional cell.", "The values leave out spin–orbit coupling.", "The remaining notes are on the crystal's structure and ground state.", "In a wide-gap oxide of Ti, V, Nb, Ta, Mo or W, the gap in r²SCAN is typically 0 to 15% below the measured edge of absorption, by our tests."], "caution": "The crystal's structure or ground state is in some doubt; see the notes after the results.", "values": {"has_imaginary_modes": false, "highest_frequency_cm-1": 828, "optical_frequencies_at_gamma_cm-1": [85, 106, 122, 131, 138, 149, 151, 170, 179, 182, 186, 191, 193, 196, 206, 212, 218, 227, 234, 237, 248, 262, 265, 269, 275, 287, 291, 303, 314, 322, 330, 338, 342, 345, 356, 364, 371, 372, 420, 434, 442, 449, 460, 482, 486, 508, 522, 537, 542, 548, 569, 572, 590, 602, 720, 791, 828], "frequencies_at_zone_boundary_cm-1": {"q = (1/2, 0, 0)": [67, 87, 97, 118, 123, 126, 131, 132, 136, 148, 167, 168, 168, 190, 193, 197, 199, 208, 215, 216, 218, 237, 245, 249, 270, 273, 281, 286, 289, 303, 320, 327, 329, 335, 339, 345, 348, 377, 379, 390, 399, 401, 428, 432, 463, 484, 502, 508, 519, 524, 528, 539, 546, 585, 598, 604, 730, 739, 789, 825], "q = (0, 0, 1/2)": [67, 84, 101, 121, 125, 134, 138, 138, 141, 158, 159, 161, 170, 173, 178, 187, 190, 218, 227, 230, 230, 241, 254, 260, 275, 275, 280, 286, 295, 307, 319, 320, 321, 334, 343, 353, 355, 380, 384, 385, 400, 406, 429, 450, 453, 466, 500, 500, 502, 525, 532, 536, 555, 590, 597, 611, 728, 742, 792, 825], "q = (1/2, 0, 1/2)": [70, 84, 87, 92, 98, 131, 133, 137, 141, 152, 152, 155, 167, 178, 182, 189, 202, 204, 220, 223, 228, 235, 244, 248, 266, 267, 278, 283, 287, 288, 306, 313, 327, 344, 349, 352, 366, 377, 395, 397, 407, 408, 413, 442, 480, 485, 490, 494, 498, 519, 528, 542, 558, 563, 582, 597, 728, 734, 783, 822], "q = (0, 1/2, 0)": [76, 76, 83, 83, 127, 127, 142, 142, 158, 158, 174, 174, 183, 183, 197, 197, 202, 202, 218, 218, 235, 235, 248, 248, 259, 259, 279, 279, 298, 298, 323, 323, 325, 325, 339, 339, 347, 347, 368, 368, 428, 428, 446, 446, 468, 468, 470, 470, 536, 536, 541, 541, 560, 560, 597, 597, 737, 737, 811, 811], "q = (0, 1/2, 1/2)": [95, 95, 105, 105, 113, 113, 137, 137, 146, 146, 159, 159, 190, 190, 201, 201, 207, 207, 223, 223, 253, 253, 265, 265, 271, 271, 291, 291, 300, 300, 313, 313, 323, 323, 346, 346, 370, 370, 385, 385, 406, 406, 429, 429, 473, 473, 478, 478, 522, 522, 546, 546, 580, 580, 600, 600, 742, 742, 809, 809], "q = (1/2, 1/2, 0)": [99, 99, 106, 106, 108, 108, 131, 131, 145, 145, 156, 156, 191, 191, 193, 193, 209, 209, 221, 221, 237, 237, 253, 253, 277, 277, 282, 282, 303, 303, 320, 320, 329, 329, 355, 355, 362, 362, 386, 386, 397, 397, 416, 416, 490, 490, 492, 492, 523, 523, 536, 536, 580, 580, 595, 595, 740, 740, 808, 808], "q = (1/2, 1/2, 1/2)": [107, 107, 109, 109, 118, 118, 133, 133, 141, 141, 152, 152, 170, 170, 179, 179, 207, 207, 219, 219, 232, 232, 245, 245, 283, 283, 285, 285, 301, 301, 309, 309, 342, 342, 362, 362, 386, 386, 391, 391, 394, 394, 406, 406, 474, 474, 490, 490, 540, 540, 546, 546, 558, 558, 579, 579, 737, 737, 803, 803]}, "dispersion_cm-1": {"(ζ, 0, 0)": {"ζ = 0": [0, 0, 0, 85, 106, 122, 131, 140, 149, 151, 170, 179, 182, 189, 191, 196, 206, 207, 212, 218, 227, 237, 249, 258, 262, 265, 275, 283, 291, 296, 303, 322, 328, 336, 338, 342, 345, 356, 371, 371, 419, 434, 442, 449, 460, 482, 486, 488, 509, 522, 537, 543, 549, 569, 590, 602, 720, 744, 791, 828], "ζ = 1/4*": [52, 58, 92, 96, 123, 128, 133, 134, 148, 152, 157, 160, 167, 180, 190, 190, 203, 208, 216, 223, 233, 242, 245, 260, 262, 274, 283, 286, 291, 298, 309, 322, 326, 333, 341, 345, 358, 360, 366, 374, 412, 417, 439, 442, 461, 479, 494, 505, 515, 520, 533, 538, 548, 585, 588, 603, 724, 742, 790, 827], "ζ = 1/2": [67, 87, 97, 118, 123, 126, 131, 132, 136, 148, 167, 168, 168, 190, 193, 197, 199, 208, 215, 216, 218, 237, 245, 249, 270, 273, 281, 286, 289, 303, 320, 327, 329, 335, 339, 345, 348, 377, 379, 390, 399, 401, 428, 432, 463, 484, 502, 508, 519, 524, 528, 539, 546, 585, 598, 604, 730, 739, 789, 825]}, "(0, ζ, 0)": {"ζ = 0": [0, 0, 0, 102, 120, 131, 132, 138, 149, 168, 179, 182, 186, 191, 193, 196, 196, 207, 212, 218, 227, 234, 237, 262, 265, 269, 271, 287, 290, 303, 308, 314, 322, 330, 339, 342, 356, 364, 371, 372, 420, 431, 434, 442, 449, 460, 482, 496, 508, 524, 542, 548, 569, 572, 590, 602, 720, 745, 791, 828], "ζ = 1/4*": [42, 45, 78, 97, 110, 129, 136, 144, 156, 167, 176, 177, 178, 188, 188, 202, 204, 209, 216, 219, 221, 234, 241, 252, 261, 272, 277, 287, 289, 302, 310, 319, 323, 328, 339, 341, 350, 359, 367, 374, 422, 437, 437, 445, 456, 456, 478, 496, 512, 528, 544, 548, 560, 570, 592, 601, 726, 743, 797, 823], "ζ = 1/2": [76, 76, 83, 83, 127, 127, 142, 142, 158, 158, 174, 174, 183, 183, 197, 197, 202, 202, 218, 218, 235, 235, 248, 248, 259, 259, 279, 279, 298, 298, 323, 323, 325, 325, 339, 339, 347, 347, 368, 368, 428, 428, 446, 446, 468, 468, 470, 470, 536, 536, 541, 541, 560, 560, 597, 597, 737, 737, 811, 811]}, "(0, 0, ζ)": {"ζ = 0": [0, 0, 0, 85, 106, 122, 135, 138, 149, 151, 170, 179, 182, 188, 191, 196, 197, 206, 212, 218, 227, 237, 242, 249, 262, 266, 275, 287, 291, 303, 308, 322, 324, 338, 342, 345, 356, 361, 371, 371, 418, 434, 442, 449, 457, 460, 482, 486, 508, 522, 537, 543, 569, 571, 590, 602, 720, 747, 791, 828], "ζ = 1/4*": [53, 57, 98, 104, 122, 127, 131, 132, 144, 150, 155, 162, 175, 179, 188, 195, 202, 212, 216, 220, 234, 236, 254, 257, 261, 276, 277, 294, 299, 302, 313, 320, 320, 335, 341, 348, 354, 363, 378, 382, 409, 421, 441, 447, 453, 463, 493, 493, 505, 525, 534, 539, 562, 582, 591, 608, 723, 745, 792, 827], "ζ = 1/2": [67, 84, 101, 121, 125, 134, 138, 138, 141, 158, 159, 161, 170, 173, 178, 187, 190, 218, 227, 230, 230, 241, 254, 260, 275, 275, 280, 286, 295, 307, 319, 320, 321, 334, 343, 353, 355, 380, 384, 385, 400, 406, 429, 450, 453, 466, 500, 500, 502, 525, 532, 536, 555, 590, 597, 611, 728, 742, 792, 825]}}, "density_of_states": {"bin_width_cm-1": 50, "percent_of_modes": [0, 4, 11, 11, 11, 11, 11, 8, 6, 6, 7, 7, 0, 0, 3, 1, 2]}, "mean_frequency_cm-1": 340, "mean_frequency_by_element_cm-1": {"Ca": 208, "Sc": 293, "Ta": 179, "O": 418}, "debye_temperature_of_the_mean_frequency_K": 652, "widest_gap_cm-1": 109, "branch_groups": [{"branches": 56, "range_cm-1": [0, 611], "kinetic_energy_percent": {"O": 57, "Ca": 21, "Sc": 11, "Ta": 11}}, {"branches": 2, "range_cm-1": [720, 751], "kinetic_energy_percent": {"O": 93}}, {"branches": 2, "range_cm-1": [783, 828], "kinetic_energy_percent": {"O": 98}}], "zero_point_energy_meV_per_atom": 63.2, "vibrational_free_energy_meV_per_atom": {"50 K": 63, "100 K": 62, "200 K": 53, "298 K": 36, "600 K": -51, "1000 K": -223}, "vibrational_entropy_J_per_K_mol_atoms": {"50 K": 0.9, "100 K": 4.4, "200 K": 12.6, "298 K": 19.7, "600 K": 34.9, "1000 K": 47.1}, "isochoric_heat_capacity_J_per_K_mol_atoms": {"50 K": 2.5, "100 K": 8.0, "200 K": 15.8, "298 K": 19.6, "600 K": 23.3, "1000 K": 24.3}, "isochoric_specific_heat_at_298_K_J_per_g_K": 0.487, "mean_on_site_force_constant_N_per_m": {"Ca": 121, "Sc": 265, "Ta": 496, "O": 195}, "rms_displacement_along_one_axis_at_298_K_Å": {"Ca": 0.084, "Sc": 0.063, "Ta": 0.056, "O": 0.081}, "rms_displacement_along_one_axis_at_0_K_Å": {"Ca": 0.049, "Sc": 0.04, "Ta": 0.027, "O": 0.057}, "rms_displacement_by_axis_at_298_K_Å": {"Ca": {"a": 0.083, "b": 0.089, "c": 0.08}, "Sc": {"a": 0.064, "b": 0.06, "c": 0.064}, "Ta": {"a": 0.056, "b": 0.059, "c": 0.052}, "O": {"a": 0.08, "b": 0.083, "c": 0.08}}}, "structure": {"cell": {"a": 5.5, "b": 7.823, "c": 5.678, "beta": 90.21}, "sites": [["Ca", "2e", 0.0137, 0.25, 0.4396], ["Ca", "2e", 0.4945, 0.25, 0.9561], ["Sc", "2a", 0, 0, 0], ["Ta", "2d", 0.5, 0, 0.5], ["O", "2e", 0.5955, 0.25, 0.5306], ["O", "2e", 0.9008, 0.25, 0.0382], ["O", "4f", 0.2103, 0.0503, 0.6904], ["O", "4f", 0.3115, 0.0505, 0.2121]], "relaxed_in": "r²SCAN", "starting_structure": "a calculated one from the Open Quantum Materials Database"}, "ground_state": {"method": "r²SCAN", "program": "dft", "energy_above_hull_meV_per_atom": 23, "magnetic_order": "none"}, "notes_on_the_results": {"notes": ["The optical frequencies at Γ are without the shift of the longitudinal modes, which takes none above the highest.", "The zone's boundary is listed only where a wave doubles the cell. The softest mode there has 92% of its kinetic energy on Ta, and moves the atoms mostly along b. Ta moves furthest.", "The remaining notes are on the crystal's structure and ground state.", "The crystal lies 23 meV per atom above another structure of this formula, one from the Materials Project in space group P2_1/c."]}, "run_times": {"this_property": ["r²SCAN single point, 41 runs (20 atoms, 48 k-points): 18 to 34 s each on 4 vCPUs (AMD EPYC), summing to 17 min.", "r²SCAN single point, 114 runs (40 atoms, 24 k-points): 11 to 25 s each on 16 vCPUs (AMD EPYC), summing to 32 min.", "r²SCAN DFPT permittivity and Born charges with their ground state (20 atoms, 36 k-points, further k-points of its own for the field's response): 25 s on 16 vCPUs (AMD EPYC).", "phonopy, phonon spectrum and thermal properties from given force constants (20 atoms): 7 s on 4 vCPUs (AMD EPYC).", "phonopy, phonon density of states from given force constants (20 atoms): 4 s on 4 vCPUs (AMD EPYC).", "phonopy, phonon dispersion from given force constants (20 atoms): 2 s on 4 vCPUs (AMD EPYC).", "Together these used 9.9 vCPU-hours."]}}